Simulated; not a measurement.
{"reaction": "Mn(MeCp)(CO)3 → Mn(CO)3 + MeCp", "what": "Loss of MeCp from tricarbonyl(methylcyclopentadienyl)manganese as a radical, in the gas", "ligands": {"MeCp": "methylcyclopentadienyl", "CO": "carbonyl"}, "about": "Each species is calculated as one uncharged molecule in vacuum, in its lowest form found, whatever its form in a real solid, liquid or vapour. Molecules are chosen to fill series, and some have never been made.", "method": {"program": "The DFT code, in Gaussian basis sets, with all electrons and scalar relativity (X2C).", "structures": "Shapes, conformers and spins were searched with the learned potential OrbMol-v2. The lowest few of each spin were then relaxed in PBE0-D3(BJ), which also gave the harmonic vibrations. That used x2c-TZVPPall on C and H, and the energies' basis on other atoms.", "energies": "Single points on those structures, each with a search for lower electronic states, in x2c-TZVPPall (quadruple zeta from K on) with added diffuse functions, and with no counterpoise correction. Open shells are unrestricted, and so is a singlet where that lowers it. Each species has the spin that is lowest in ωB97M-V, which is the main method. ωB97M(2) is a double hybrid. Its second-order term can fail badly for a partly filled d shell, above all in the first row.", "CCSD(T)": "On restricted Hartree–Fock orbitals, in x2c-TZVPPall, plus MP2's change on going to x2c-QZVPPall with added diffuse functions. Hf to Hg instead have cc-pwCVTZ-PP and cc-pwCVQZ-PP, with core potentials. The valence is correlated, with any shells just under it, and the rest is frozen. It isn't extrapolated to a complete basis.", "thermal_terms": "An ideal gas at 1 bar, of rigid rotors with PBE0-D3(BJ)'s unscaled harmonic vibrations. The entropy of modes under about 100 cm⁻¹ is damped by Grimme's formula. Only one conformer counts, so entropies and free energies of floppy molecules are rough. All the methods share these terms, and the spin–orbit shift.", "charges_and_bond_orders": "Intrinsic charges and spin populations come from the DFT code's own form of intrinsic atomic orbitals, and bond orders are Wiberg–Mayer indices in similar orbitals.", "spin_orbit_coupling": "Only degenerate radicals' first-order lowering is counted, from their PBE0 orbitals, or for a free atom from the DFT code's built-in PBE atom."}, "check_against_measurements": "This reaction counts as unchecked, as the check had too few cases like it. On 30 measured transition metals' bond enthalpies (nearly all to F, Cl or methyl, and none of them to Zr or Hf), ωB97M-V is off by a mean of 18 kJ/mol (4.8%), and passes the marks that were set beforehand.", "check_of_the_search": "Of 139 random reactions that were searched again, with 2.5 times the effort and other random starts, 0 of 263 species and 2 of 32 saddles came out over 4 kJ/mol lower. The largest fall in a barrier was 41 kJ/mol (13%). The reaction enthalpies moved by a mean of 0.1 kJ/mol (0.04%). That leaves out 1 whose repeat hadn't ended.", "doubts": ["Some of these results are doubtful; see the notes after them."], "products_less_reactants": {"enthalpy_at_298_K_kJ_per_mol": {"ωB97M-V": 451.3, "PBE0-D3(BJ)": 430.4, "r²SCAN-D4": 467.8, "ωB97M(2)": 640.8, "CCSD(T)": 537.5}, "agreement": "The 5 values agree on its sign. They span 210 kJ/mol, or 47% of ωB97M-V's.", "its_parts_kJ_per_mol": {"ωB97M-V electronic energy": 471.5, "spin–orbit shift": 0.0, "PBE0-D3(BJ) zero-point energy": -26.8, "heating to 298 K": 6.6}, "PBE0-D3(BJ)_entropy_at_298_K_J_per_mol_K": 244, "ωB97M-V_Gibbs_energy_at_1_bar_kJ_per_mol": {"298 K": 379, "500 K": 329, "700 K": 279}, "D3(BJ)_dispersion's_part_of_PBE0's_value_kJ_per_mol": 20.6}, "the_broken_bond_in_PBE0-D3(BJ)": {"ligand": "MeCp", "binds": "by 5 of its 5 possible donor atoms", "distances_Å": {"Mn–C": [2.124, 2.125, 2.13, 2.132, 2.151]}, "sum_of_those_bonds'_orders": 1.24, "ligand's_intrinsic_charge_e": -0.24, "ligand's_Bader_charge_e": -0.23, "electronic_energy_to_part_the_unrelaxed_fragments_kJ_per_mol": 581, "their_relaxation_afterwards_kJ_per_mol": {"the rest": -108, "the ligand": -22}}, "ceilings_on_the_rate": {"method": "A rough ceiling, as no path was searched: the equilibrium constant, times the rate at which the two products would rejoin if every collision of hard spheres 5 Å across did so, and at most kT/h. A barrier to rejoining, a change of spin or the need to line up makes the real rate lower, perhaps by powers of ten. It's the forward rate alone, in the high-pressure limit, so a small molecule at a reactor's pressure can be far slower, and a surface far faster. The rates aren't checked against measurements, and an error of 10 kJ/mol changes one 8-fold at 300 °C. The methods share their entropies, whose error can be tenfold too, and isn't in the spread.", "200 °C": {"log10_of_the_rate_per_s": {"ωB97M-V": -27.3, "PBE0-D3(BJ)": -25.0, "r²SCAN-D4": -29.1, "ωB97M(2)": -48.2, "CCSD(T)": -36.8}, "spread_across_methods_in_powers_of_ten": 23.2, "in_ωB97M-V": {"set_by": "the products' parting", "ΔH_kJ_per_mol": 452, "log10_of_the_prefactor_of_exp(−ΔH/RT)_per_s": 22.6}}, "300 °C": {"log10_of_the_rate_per_s": {"ωB97M-V": -18.6, "PBE0-D3(BJ)": -16.7, "r²SCAN-D4": -20.1, "ωB97M(2)": -35.9, "CCSD(T)": -26.5}, "spread_across_methods_in_powers_of_ten": 19.2, "in_ωB97M-V": {"set_by": "the products' parting", "ΔH_kJ_per_mol": 452, "log10_of_the_prefactor_of_exp(−ΔH/RT)_per_s": 22.6}}, "400 °C": {"log10_of_the_rate_per_s": {"ωB97M-V": -12.5, "PBE0-D3(BJ)": -10.9, "r²SCAN-D4": -13.8, "ωB97M(2)": -27.2, "CCSD(T)": -19.2}, "spread_across_methods_in_powers_of_ten": 16.3, "in_ωB97M-V": {"set_by": "the products' parting", "ΔH_kJ_per_mol": 452, "log10_of_the_prefactor_of_exp(−ΔH/RT)_per_s": 22.5}}}, "species": [{"species": "Mn(MeCp)(CO)3", "name": "tricarbonyl(methylcyclopentadienyl)manganese", "formula": "C9H7MnO3", "spin": "singlet", "spins_tried": ["singlet", "triplet", "quintet"], "starts_relaxed": {"by the learned potential": 36, "by DFT, until clearly higher": 5}, "in_PBE0-D3(BJ)": {"bonds_to_the_centre": [{"ligand": "MeCp", "count": 1, "binds": "by 5 of its 5 possible donor atoms", "distances_Å": {"Mn–C": [2.124, 2.125, 2.13, 2.132, 2.151]}, "sum_of_those_bonds'_orders": 1.24, "ligand's_intrinsic_charge_e": -0.24}, {"ligand": "CO", "count": 3, "distances_Å": {"Mn–C": 1.776}, "bond_order": 1.0, "relaxed_force_constant_N_per_m": 333, "ligand's_intrinsic_charge_e": -0.11}], "angles_degrees": {"C–Mn–C": [92, 93], "C–Mn–MeCp": [123, 124]}, "centre's_charge_e": {"intrinsic": 0.56, "Bader": 0.94}, "dipole_moment_D": 3.77, "highest_filled_level_eV": -6.8, "orbital_gap_eV": 6.32, "zero_point_energy_kJ_per_mol": 368.0, "entropy_at_298_K_J_per_mol_K": 459, "strongest_harmonic_infrared_bands_[cm⁻¹,km/mol]": [[572, 46], [678, 149], [713, 107], [2060, 1980], [2126, 819]], "atoms_Å": "Mn 0.000 0.000 0.000; C 2.007 -0.709 -0.084; C 1.412 -0.894 -1.355; C 1.289 -2.184 -2.090; C 1.019 0.386 -1.832; C 1.392 1.354 -0.861; C 2.000 0.683 0.219; H 2.407 -1.493 0.540; H 2.172 -2.341 -2.714; H 0.415 -2.191 -2.741; H 1.210 -3.026 -1.403; H 0.536 0.583 -2.776; H 1.223 2.418 -0.930; H 2.384 1.140 1.117; C -1.162 -1.287 -0.382; O -1.888 -2.129 -0.656; C -1.268 1.243 -0.055; O -2.065 2.063 -0.112; C -0.198 -0.240 1.749; O -0.286 -0.398 2.879"}}, {"species": "Mn(CO)3", "name": "tricarbonylmanganese", "formula": "C3MnO3", "spin": "quartet", "⟨S²⟩_in_ωB97M-V": 3.867, "spins_tried": ["doublet", "quartet"], "electronic_energies_of_other_low_spins_over_this_one_kJ_per_mol": {"broken-symmetry doublet (a mixture of spins, with ⟨S²⟩ = 0.92 in ωB97M-V)": {"ωB97M-V": 45.2, "PBE0-D3(BJ)": 45.8, "r²SCAN-D4": 23.3, "ωB97M(2)": -27.4}}, "starts_relaxed": {"by the learned potential": 34, "by DFT, until clearly higher": 12}, "in_PBE0-D3(BJ)": {"bonds_to_the_centre": [{"ligand": "CO", "count": 2, "distances_Å": {"Mn–C": 1.87}, "bond_order": 0.86, "relaxed_force_constant_N_per_m": 220, "ligand's_intrinsic_charge_e": -0.21}, {"ligand": "CO", "count": 1, "distances_Å": {"Mn–C": 1.954}, "bond_order": 0.62, "relaxed_force_constant_N_per_m": 152, "ligand's_intrinsic_charge_e": -0.16}], "angles_degrees": {"C–Mn–C": [100, 160]}, "centre's_charge_e": {"intrinsic": 0.58, "Bader": 0.88}, "centre's_intrinsic_spin_population": 3.19, "dipole_moment_D": 0.02, "highest_filled_level_eV": -5.63, "orbital_gap_eV": 2.85, "zero_point_energy_kJ_per_mol": 60.2, "entropy_at_298_K_J_per_mol_K": 382, "strongest_harmonic_infrared_bands_[cm⁻¹,km/mol]": [[491, 151], [540, 59], [2026, 3155], [2081, 872], [2162, 100]], "atoms_Å": "Mn 0.000 0.000 0.000; C -0.076 0.670 -1.744; O -0.079 1.049 -2.822; C 1.619 -1.087 -0.135; O 2.560 -1.718 -0.213; C -0.457 -0.312 1.786; O -0.695 -0.529 2.883"}}, {"species": "MeCp", "name": "methylcyclopentadienyl radical", "formula": "C6H7", "smiles": "CC1=CC=C[CH]1", "spin": "doublet", "⟨S²⟩_in_ωB97M-V": 0.765}], "notes_on_the_results": {"doubts": ["ωB97M-V's reaction energy is 86 kJ/mol below CCSD(T)'s 558 (both electronic), so the main value is unsure.", "The reaction energy by ωB97M(2) lies 173 kJ/mol outside the range of ωB97M-V, PBE0-D3(BJ) and r²SCAN-D4. Either side may be wrong, as where one determinant describes a species badly.", "The methods disagree on the spin of Mn(CO)3: the broken-symmetry doublet (a mixture of spins, with ⟨S²⟩ = 0.92 in ωB97M-V) is lower in ωB97M(2). Every value is for the quartet.", "CCSD(T) is unsure for Mn(CO)3, whose T1 diagnostic is 0.041."]}, "run_times": ["search over shapes, conformers and spins, with the learned potential OrbMol-v2, 3 runs (7 to 20 atoms): 31 to 165 s each on 4 vCPUs (AMD EPYC).", "PBE0-D3(BJ) relaxations and vibrations, in the DFT code (20 atoms): 1,355 s on 8 vCPUs (AMD EPYC).", "single points in four functionals, with PBE0's charges and bond orders, in the DFT code (20 atoms): 309 s on 8 vCPUs (AMD EPYC).", "PBE0-D3(BJ) relaxations and vibrations, in the DFT code, 2 runs (7 to 13 atoms): 57 to 2,028 s each on 4 vCPUs (AMD EPYC).", "single points in four functionals, with PBE0's charges and bond orders, in the DFT code, 3 runs (7 to 13 atoms): 67 to 233 s each on 4 vCPUs (AMD EPYC).", "CCSD(T) in a triple-zeta basis, and MP2 in a quadruple-zeta one, in the DFT code (20 atoms): 38 s on one H200.", "CCSD(T) in a triple-zeta basis, and MP2 in a quadruple-zeta one, in the DFT code (7 atoms): 2,367 s on 8 vCPUs (AMD EPYC).", "CCSD(T) in a triple-zeta basis, and MP2 in a quadruple-zeta one, in the DFT code (13 atoms): 118 s on 16 vCPUs (AMD EPYC).", "PBE0-D3(BJ) single points of the two unrelaxed fragments, in the DFT code (7 atoms): 23 s on 8 vCPUs (AMD EPYC)."]}